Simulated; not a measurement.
{"material": "amorphous As₂₆S₇₄", "nominal_atomic_percent": {"As": 26.0, "S": 74.0}, "how_its_cells_were_made": "A learned potential (a NEP) cooled 6 melts of about 100 atoms (starting temperature 1200 K) at 0.7 K/ps, under 0.3 GPa, and another, PET-MAD, annealed them. VASP, in r²SCAN+rVV10 without spin, then relaxed each glass's atoms and volume at 0 K. The melts were cooled under a load, which was chosen to bring six trial glasses near their measured densities. So fast a quench leaves more disorder than a real glass has, and the composition may really crystallise or unmix.", "cell": "Number 1 of 6. One cell's values scatter about the glass's.", "atoms_in_the_cell": {"As": 26, "S": 74}, "structure": {"method": "A learned potential's quench, last relaxed in r²SCAN+rVV10 by our DFT code.", "cubic_cell_side_angstrom": 13.8, "positions_angstrom": {"As": [[9.2, 13.27, 10.61], [8.6, 6.54, 7.76], [1.93, 4.18, 2.21], [3.48, 13.28, 0.68], [9.92, 10.77, 0.96], [10.38, 3.4, 7.54], [3.99, 1.57, 3.43], [1.38, 5.18, 6.81], [4.41, 4.49, 5.45], [1.54, 7.29, 4.21], [7.33, 10.75, 9.64], [6.07, 0.73, 4.5], [8.78, 12.78, 6.33], [13.65, 0.16, 5.5], [0.49, 2.69, 11.24], [9.65, 1.94, 2.31], [12.22, 6.76, 0.12], [7.03, 6.41, 11.35], [1.74, 7.59, 10.52], [4.98, 11.56, 12.44], [11.28, 13.74, 13.73], [7.6, 3.19, 13.57], [12.86, 8.61, 8.69], [4.93, 3.58, 11.87], [13.37, 10.11, 0.88], [0.36, 10.75, 6.25]], "S": [[4.39, 1.47, 1.19], [12.34, 5.55, 10.07], [10.4, 12.81, 1.8], [8.55, 4.39, 8.45], [1.84, 2.47, 13.05], [6.03, 4.9, 10.17], [7.28, 12.97, 9.4], [7.83, 8.7, 2.71], [1.23, 1.84, 8.14], [12.31, 9.16, 2.67], [4.54, 7.28, 12.07], [9.34, 10.22, 8.51], [13.21, 1.05, 3.46], [10.93, 2.07, 9.33], [7.55, 1.72, 1.5], [7.7, 12.09, 3.39], [9.59, 4.18, 2.98], [0.3, 13.13, 12.39], [13.73, 11.7, 8.33], [12.77, 12.0, 4.9], [5.08, 3.57, 3.49], [10.84, 7.53, 12.22], [8.36, 11.19, 13.07], [4.96, 1.16, 6.48], [6.39, 1.9, 12.09], [0.1, 3.51, 7.86], [5.71, 4.51, 13.77], [3.11, 10.53, 3.77], [2.32, 3.63, 5.43], [8.0, 7.6, 9.72], [3.93, 8.66, 13.74], [7.97, 4.99, 2.1], [11.6, 10.49, 13.27], [3.2, 11.32, 9.35], [13.51, 13.65, 0.51], [10.16, 0.62, 5.59], [5.86, 10.19, 7.87], [6.51, 6.69, 6.87], [3.98, 8.23, 10.41], [9.21, 1.75, 10.43], [10.9, 2.14, 0.44], [8.23, 13.19, 12.72], [1.29, 8.15, 8.41], [8.76, 6.25, 0.6], [6.27, 8.01, 3.85], [5.87, 12.26, 4.32], [2.63, 6.3, 2.33], [3.14, 7.53, 5.58], [3.08, 10.18, 12.81], [5.37, 11.96, 0.82], [2.25, 2.1, 9.91], [11.04, 7.8, 1.83], [13.13, 0.7, 11.21], [13.39, 4.2, 2.4], [10.7, 5.69, 11.29], [9.04, 11.22, 4.71], [5.57, 3.06, 6.88], [12.87, 3.07, 4.01], [1.37, 9.47, 3.32], [12.53, 9.14, 6.53], [8.95, 2.16, 6.27], [2.14, 5.37, 10.15], [3.78, 13.44, 12.22], [1.91, 4.44, 13.71], [4.55, 11.68, 7.69], [10.23, 11.92, 7.85], [1.67, 12.6, 9.04], [3.09, 5.33, 8.36], [6.95, 6.32, 4.89], [11.98, 6.5, 8.27], [2.45, 12.44, 3.62], [2.09, 13.32, 5.48], [7.53, 7.89, 0.83], [0.18, 8.09, 0.04]]}}, "density": {"method": "The volume that VASP's r²SCAN+rVV10 gave after the learned potential's quench.", "known_error": "It was about 4% under the measured density in 32 chalcogenide glasses and films.", "g_per_cm3": 2.73}, "thermal_conductivity": {"method": "Calculated by the harmonic theory of Allen and Feldman, in r²SCAN+rVV10 without spin, by our plane-wave PAW DFT code. That relaxed the cell's atoms again at its volume, to 0.003 eV/Å, and found its force constants by perturbation theory, at 300 eV and Γ. They were interpolated to 4×4×4 wavevectors, with the long-ranged forces of the Born charges. A mode's diffusivity sums its couplings to the others by the heat flux, and we gave that sum's delta function a Gaussian's standard deviation of 0.58 meV, which is four spacings of the lower half of the modes. The modes have Bose–Einstein statistics, and the structure is frozen at every temperature. Anharmonicity, the long free paths of sound waves, any electrons' heat and a film's interfaces are left out.", "known_error": "It usually reads low, and it failed its check on changes. For about 35 chalcogenide glasses and films at room temperature, it gave a median of about 0.75 of the measured value, and 0.6 to 1.15 for eight in ten. Most bulk selenides read about 0.7, as did Ge₂Sb₂Te₅, the best-measured film, while one laboratory's films and two Te-rich glasses mostly read high. It followed the changes among bulk Ge–Ga–Se glasses, but among like tellurides it did worse than assuming none. Other temperatures are unchecked, and many such glasses soften or crystallise below 600 K.", "at_300_k_w_per_m_k": 0.181, "along_x_y_and_z_at_300_k_w_per_m_k": [0.149, 0.205, 0.189], "by_temperature_w_per_m_k": {"100 K": 0.157, "150 K": 0.17, "200 K": 0.176, "250 K": 0.179, "300 K": 0.181, "400 K": 0.183, "500 K": 0.184, "600 K": 0.184}}, "dielectric_response": {"method": "Perturbation theory in r²SCAN+rVV10 by our DFT code, on one shifted k-point, with the ions' part from the harmonic modes at Γ. One soft mode can dominate that part in a cell.", "known_error": "These weren't checked against measurements, and defect levels in a quenched cell's gap can inflate them. In 99 chalcogenide cells the electronic constant was a median 6% above that of a method in VASP, and the static one 9%.", "electronic_dielectric_constant": 5.97, "static_dielectric_constant": 8.51, "mean_born_charges_e": {"As": 1.84, "S": -0.65}}, "run_times": ["r²SCAN+rVV10 relaxation, perturbation theory with a field and Allen–Feldman sums in our DFT code (100 atoms): 639 s on 16 vCPUs (AMD EPYC)."]}